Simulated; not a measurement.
{"material": "amorphous ZrSiO₄", "defect": "Ta in place of Zr", "method": "These results are calculated by density functional theory, in the hybrid HSE06 unless a key names another functional. The film is modelled by 6 periodic cells, with no surface, which were chosen from 8 for a low energy, a wide gap and few dangling bonds. First the learned potential PET-MAD-S 1.6 quenched them from the melt at about 70 K/ps, with springs to keep hot anions from pairing. r²SCAN then aged each by keeping whichever of over 100 local disturbances lowered it, and r²SCAN+rVV10 relaxed it to zero stress. Plain r²SCAN then relaxed its atoms once more. Each site is a random Zr atom of a cell. The film only relaxes about the defect, and isn't melted or annealed with it, so an impurity that was there during growth may be bonded otherwise. Our plane-wave PAW DFT code relaxed each charge at fixed volume and spin, first in r²SCAN (500 eV) from distorted starts and from the neighbouring charges' structures, and then in HSE06 (450 eV) from the best of those, at Γ. Spin–orbit coupling and zero-point motion are left out. Charged cells have Kumagai and Oba's correction, and vertical levels that of Gake et al., both in our own code, with the film's dielectric constants from perturbation theory in r²SCAN, at Γ in one to three of its cells.", "known_error": "In our tests, mostly on vacancies, H and main-group guests in oxides and nitrides, a site's thermodynamic level in HSE06 moved by 0.05 eV in VASP at the same structures (root mean square), by 0.2 in a cell four times as large, and by 0.2 with 60% more starts, which moved a mean of six sites by 0.1. Most hardly moved, and a few by 1 eV or more. Those starts moved HSE06's vertical levels by 0.4 eV, and formation energies in both HSE06 and r²SCAN by 0.2, apart from two sites in Si₃N₄. Where we compared them, HSE06's gaps of such cells lay from about 1.5 eV under measured ones (SiO₂ and AlN) to about 1 over (Nb₂O₅), so whether a level near an edge is in a real film's gap isn't settled.", "check_against_measurements": "In HSE06, eleven vertical levels in amorphous oxides were 0.9 eV from measured absorption, photoemission and detrapping energies (root mean square), which misses our bar of 0.6, though an absorption also has the attraction that these leave out. The error in a change was 1.2 eV, against 2.1 for predicting none. HSE06's thermodynamic levels in two silicate glasses failed against redox potentials in melts: under 80% of pairs were in order, and changes were worse than predicting none. A melt compensates each charge and these cells don't, and the errors follow the defect's charge, by about 1 eV for each unit.", "definitions": "A level is the Fermi level at which two relaxed charges are equal in energy, whatever barrier lies between them. A vertical level keeps the atoms of its first charge, and has no attraction between electron and hole. Each method's edges are its own highest filled and lowest empty levels of the same cell with nothing added. They can be tail states, and they and the film's own traps can lie on the miscoordinated atoms that a fast quench leaves. U is the level at which a charge gains an electron less that at which it loses one. It is given only at sites where every carrier is on or beside the defect, and the spin on the Ta changes in both steps with no bond between anions made or broken, so its mean needn't be the difference of the mean levels. A carrier counts as spread if under about half of it lies in a sphere of 15 atoms' volume. So small a cell can't hold a shallow, hydrogen-like state. A state with no unpaired electron is spin-restricted. Each method has its own state of each charge, which is the lowest that it found, except that one with a spread carrier has to be 0.7 eV lower to count, and one with a carrier trapped elsewhere 0.5 eV. Charges that weren't tried can be lower, as the film itself can trap further carriers. A bond is any contact within 0.45 Å of the covalent radii's sum that no third atom bridges at over 80°. Formation energies have the Fermi level at the method's own valence edge, and exchange atoms with bcc Ta and ω-Zr. They leave out what the glass itself gained, where undoing the defect shows a gain. If the Ta held all the change, its formal valence would be the charge plus 4. An atom's spin or share is that in its Voronoi cell.", "charges_tried": ["+1", "0", "−1"], "site": "3 of 6", "place_angstrom": [5.54, 4.06, 3.07], "bonds_of_the_Zr_that_was_there_in_r2scan": "O at 1.94, O at 2.08, O at 2.09, O at 2.11, O at 2.26, O at 2.27 Å", "the_host_cells_atoms_by_number_of_bonds_in_r2scan": {"O": {"2": 35, "3": 36, "4": 1}, "Si": {"4": 18}, "Zr": {"5": 2, "6": 12, "7": 4}}, "structure_before_relaxing_made_from_the_r2scan_host": {"lattice_angstrom": [[10.848, -0.002, -0.094], [0.002, 11.508, -0.171], [-0.094, -0.176, 11.243]], "positions_angstrom": {"O1": [0.78, 3.13, 5.16], "O2": [8.02, 4.83, 6.69], "O3": [3.99, 6.51, 6.01], "O4": [7.89, 0.67, 5.81], "O5": [2.69, 11.34, 8.39], "O6": [3.62, 6.67, 0.74], "O7": [9.21, 7.22, 9.17], "O8": [5.0, 9.96, 8.96], "O9": [8.06, 8.43, 2.76], "O10": [6.27, 6.5, 0.48], "O11": [8.39, 2.78, 8.98], "O12": [2.01, 3.77, 9.98], "O13": [9.93, 1.72, 6.6], "O14": [1.41, 6.09, 8.55], "O15": [4.26, 0.64, 5.85], "O16": [6.31, 8.15, 7.55], "O17": [3.59, 4.4, 3.79], "O18": [5.92, 10.49, 6.37], "O19": [2.33, 8.51, 7.72], "O20": [8.98, 3.4, 0.19], "O21": [10.34, 4.21, 2.33], "O22": [10.35, 4.62, 9.74], "O23": [9.97, 0.84, 4.06], "O24": [1.38, 7.99, 1.55], "O25": [10.65, 4.18, 7.25], "O26": [-0.04, 9.41, 8.21], "O27": [10.43, 7.43, 3.07], "O28": [1.72, 0.41, 10.93], "O29": [10.73, 1.99, 9.95], "O30": [5.35, 2.07, 4.16], "O31": [4.7, 7.31, 9.29], "O32": [9.02, 5.8, 1.0], "O33": [6.46, 0.85, 8.43], "O34": [1.26, 10.71, 3.89], "O35": [2.81, 1.86, 3.83], "O36": [6.04, 3.16, 10.44], "O37": [8.55, 5.71, 4.28], "O38": [10.49, 9.04, 5.04], "O39": [7.59, 8.79, 5.36], "O40": [4.85, 2.76, 1.59], "O41": [5.09, 6.25, 2.82], "O42": [9.86, 6.91, 6.44], "O43": [4.05, 2.05, 8.38], "O44": [5.1, 8.67, 1.5], "O45": [7.59, 5.12, 9.41], "O46": [1.25, 6.22, -0.11], "O47": [9.02, -0.09, 9.77], "O48": [3.81, 4.74, 8.21], "O49": [2.45, 8.43, 10.49], "O50": [1.62, 5.68, 3.09], "O51": [8.16, 10.02, 7.68], "O52": [7.44, 3.96, 2.23], "O53": [3.29, 8.52, 3.32], "O54": [0.8, 0.64, 2.0], "O55": [7.84, 10.41, 0.95], "O56": [4.06, 1.56, -0.35], "O57": [8.59, 3.05, 4.76], "O58": [6.32, 4.44, 4.81], "O59": [9.15, 1.08, 1.29], "O60": [1.45, 2.14, 7.64], "O61": [3.57, 10.86, 1.86], "O62": [10.12, 10.1, 2.32], "O63": [6.59, 1.1, 0.5], "O64": [7.26, 12.07, 2.9], "O65": [7.05, 8.5, 10.0], "O66": [6.07, 3.52, 7.81], "O67": [5.33, 10.14, 3.67], "O68": [1.95, 2.95, 1.56], "O69": [1.73, 7.52, 5.07], "O70": [9.23, 8.39, 0.35], "O71": [3.9, 3.2, 6.08], "O72": [0.03, 9.95, 10.64], "Si73": [4.3, 9.6, 2.57], "Si74": [7.0, 9.33, 6.71], "Si75": [9.64, 3.15, 10.04], "Si76": [2.3, 7.48, 0.33], "Si77": [6.91, 3.65, 9.17], "Si78": [5.07, 7.05, 1.38], "Si79": [0.38, 2.84, 6.69], "Si80": [5.72, 8.52, 9.04], "Si81": [8.79, 9.31, 1.65], "Si82": [0.07, 11.42, 3.08], "Si83": [4.45, 3.42, 7.59], "Si84": [8.87, 4.24, 1.58], "Si85": [7.67, 0.48, 1.53], "Si86": [1.13, 5.06, 9.76], "Si87": [9.09, 1.59, 5.17], "Si88": [3.94, 2.0, 4.99], "Si89": [7.89, 4.5, 5.12], "Si90": [5.47, 2.21, 0.18], "Zr91": [10.52, 0.35, 11.28], "Zr92": [8.9, 7.65, 4.44], "Zr93": [1.15, 8.77, 3.56], "Zr94": [3.38, 6.45, 4.18], "Zr95": [7.85, 6.7, 10.78], "Zr96": [2.25, 1.83, 9.44], "Zr97": [9.21, 9.27, 9.5], "Zr98": [0.13, 6.18, 1.83], "Zr99": [3.42, 6.66, 7.9], "Zr100": [1.64, 3.61, 3.38], "Zr101": [9.36, 5.58, 7.84], "Zr102": [8.28, 0.62, 8.04], "Zr103": [1.72, 9.8, 9.26], "Zr104": [4.66, 0.03, 7.9], "Zr105": [2.9, 1.21, 1.49], "Zr106": [0.54, 8.17, 6.65], "Zr107": [6.13, 11.68, 4.51], "Ta108": [5.54, 4.06, 3.07]}}, "gap_in_hse06_ev": 5.61, "gap_in_r2scan_ev": 4.39, "levels": [{"charges": "+1/0", "above_valence_edge_in_hse06_ev": 4.68, "below_conduction_edge_in_hse06_ev": 0.93, "above_valence_edge_in_r2scan_ev": 3.9}, {"charges": "0/−1", "above_valence_edge_in_hse06_ev": 5.25, "below_conduction_edge_in_hse06_ev": 0.36, "above_valence_edge_in_r2scan_ev": 4.23}], "vertical_levels": [{"from_charge": "+1", "to_charge": "0", "above_valence_edge_in_hse06_ev": 5.59, "below_conduction_edge_in_hse06_ev": 0.02}, {"from_charge": "0", "to_charge": "+1", "above_valence_edge_in_hse06_ev": 3.54, "below_conduction_edge_in_hse06_ev": 2.07}, {"from_charge": "−1", "to_charge": "0", "above_valence_edge_in_hse06_ev": 3.87, "below_conduction_edge_in_hse06_ev": 1.73}], "u_by_charge_in_hse06_ev": {"0": 0.57}, "states_in_hse06": [{"charge": "+1", "unpaired_electrons": 0, "lowest_of_the_charges_tried_at_fermi_levels": "below 4.68 eV", "formation_energy_in_r2scan_ev": -0.69, "correction_included_in_hse06_ev": 0.17, "bonds_of_the_added_Ta": "O at 1.87, O at 1.90, O at 1.97, O at 2.04, O at 2.09, O at 2.14 Å", "unpaired_electrons_tried_in_either_method": [0], "starts": {"HSE06": 1, "r²SCAN": 6}, "largest_force_ev_per_angstrom": 0.025, "relaxed_positions_of_atoms_that_moved_over_0.15_angstrom": {"O15": [4.37, 0.75, 5.83], "O30": [5.35, 2.25, 4.1], "O40": [5.06, 3.28, 1.53], "O52": [7.42, 4.14, 2.35], "O54": [0.67, 0.58, 1.94], "O55": [7.57, 10.42, 1.12], "O56": [3.97, 1.73, -0.14], "O59": [9.04, 1.0, 1.19], "O62": [9.96, 10.11, 2.32], "O63": [6.43, 1.2, 0.64], "O64": [7.28, 12.24, 2.97], "O67": [5.34, 10.26, 3.58], "O70": [9.1, 8.54, 0.28], "Si81": [8.64, 9.33, 1.65], "Si90": [5.42, 2.38, 0.23], "Zr105": [2.69, 1.05, 1.47]}}, {"charge": "0", "unpaired_electrons": 1, "carriers": "on or beside the defect", "lowest_of_the_charges_tried_at_fermi_levels": "above 4.68 eV and below 5.25 eV", "formation_energy_in_r2scan_ev": 3.22, "bonds_of_the_added_Ta": "O at 1.89, O at 1.93, O at 2.06, O at 2.13, O at 2.16, O at 2.29 Å", "atoms_with_most_spin": [{"atom": "Ta108", "spin": 0.72}], "unpaired_electrons_tried_in_either_method": [1], "starts": {"HSE06": 1, "r²SCAN": 8}, "largest_force_ev_per_angstrom": 0.017, "relaxed_positions_of_atoms_that_moved_over_0.15_angstrom": {"O40": [4.97, 3.31, 1.52], "O55": [7.6, 10.44, 1.05], "O56": [3.98, 1.72, -0.15], "O59": [9.06, 1.02, 1.18], "O62": [9.96, 10.13, 2.3], "O63": [6.42, 1.23, 0.71], "O70": [9.11, 8.52, 0.29], "Si81": [8.64, 9.35, 1.63], "Si90": [5.41, 2.41, 0.27], "Zr105": [2.71, 1.11, 1.5]}}, {"charge": "−1", "unpaired_electrons": 0, "carriers": "on or beside the defect", "lowest_of_the_charges_tried_at_fermi_levels": "above 5.25 eV", "formation_energy_in_r2scan_ev": 7.44, "correction_included_in_hse06_ev": 0.12, "bonds_of_the_added_Ta": "O at 1.88, O at 1.96, O at 2.01, O at 2.06, O at 2.14, O at 2.34 Å", "other_minima": [{"uncorrected_energy_over_this_in_hse06_ev": -0.15, "unpaired_electrons": 2, "carriers": "some trapped elsewhere in the film"}], "unpaired_electrons_tried_in_either_method": [0, 2], "starts": {"HSE06": 2, "r²SCAN": 14}, "largest_force_ev_per_angstrom": 0.017, "relaxed_positions_of_atoms_that_moved_over_0.15_angstrom": {"O2": [8.12, 4.56, 6.7], "O3": [4.46, 6.58, 5.87], "O8": [5.08, 9.94, 8.76], "O9": [8.03, 8.19, 2.7], "O10": [6.25, 6.57, 0.23], "O14": [1.15, 6.19, 8.44], "O16": [6.5, 8.19, 7.34], "O17": [3.55, 4.13, 3.8], "O23": [10.13, 0.7, 4.17], "O24": [1.49, 7.91, 1.65], "O30": [5.26, 2.02, 4.03], "O31": [4.71, 7.31, 8.91], "O34": [1.22, 10.34, 3.78], "O35": [2.69, 1.7, 3.86], "O38": [10.69, 8.75, 5.17], "O39": [7.83, 9.05, 5.22], "O40": [4.93, 3.44, 1.52], "O41": [5.23, 6.15, 2.59], "O42": [9.67, 6.86, 6.51], "O48": [3.58, 4.79, 7.97], "O52": [7.44, 4.14, 2.36], "O53": [3.44, 8.47, 3.47], "O54": [0.68, 0.38, 1.99], "O55": [7.45, 10.43, 1.21], "O56": [3.95, 1.76, -0.08], "O57": [8.77, 3.01, 4.66], "O58": [6.42, 4.24, 4.86], "O59": [9.01, 0.99, 1.16], "O60": [1.4, 2.04, 7.75], "O62": [9.79, 10.1, 2.4], "O63": [6.37, 1.27, 0.83], "O64": [7.44, 12.24, 3.07], "O65": [7.05, 8.49, 9.82], "O66": [5.95, 3.66, 7.86], "O67": [5.43, 10.23, 3.54], "O68": [1.79, 2.79, 1.67], "O69": [1.92, 7.18, 5.53], "O70": [9.02, 8.61, 0.28], "Si74": [7.13, 9.44, 6.57], "Si78": [5.09, 7.02, 1.21], "Si80": [5.78, 8.49, 8.79], "Si81": [8.53, 9.32, 1.69], "Si82": [0.01, 11.15, 3.1], "Si84": [8.82, 4.37, 1.65], "Si85": [7.55, 0.53, 1.66], "Si89": [7.99, 4.38, 5.11], "Si90": [5.38, 2.46, 0.35], "Zr93": [1.37, 8.38, 3.85], "Zr94": [3.69, 6.23, 4.08], "Zr99": [3.45, 6.72, 7.49], "Zr105": [2.67, 1.02, 1.56], "Zr106": [0.54, 7.89, 6.89], "Ta108": [5.48, 4.22, 3.23]}}]}